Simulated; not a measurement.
{"formula": "HgCdS2", "space_group": "Pna2_1", "property": "surface energy and band edges", "of": {"face": "(1 0 0)", "termination": "HgCdS2, with HgCdS2 at 1.20 Å beneath it as cut"}, "method": {"name": "r²SCAN+rVV10 on a slab, with HSE06 for the band edges that are marked so", "program": "dft", "known_error": "In our tests on ten faces, ionisation energies were on average 0.4 eV off in HSE06 and 0.8 in r²SCAN, and up to 1.1 and 1.7 too low (MgO), and seven faces' affinities 0.3 and 0.4 eV off on average, and up to 0.9 and 1.2; the surface energy is untested."}, "notes": ["The cut breaks 3.6 Cd–S (2.53 Å) and 3.6 Hg–S (2.56 Å) bonds per nm², for the two new faces together.", "The slab is bare and stoichiometric. A learned potential (PET-OMat) chose its cut and starting positions, from which r²SCAN+rVV10 relaxed it, with its middle held. A reconstruction may have been missed.", "The values leave out spin–orbit coupling.", "The remaining notes are on the crystal's structure and ground state.", "Without spin–orbit coupling, a narrow gap in r²SCAN+rVV10 of a compound of Sb, Te, Hg or Tl can be too wide as well as too narrow."], "structure": {"cell": {"a": 7.2, "b": 8.304, "c": 6.777}, "sites": [["Hg", "4a", 0.0834, 0.1245, 0], ["Cd", "4a", 0.0838, 0.6245, 0.0002], ["S", "4a", 0.0821, 0.6237, 0.6261], ["S", "4a", 0.0844, 0.1269, 0.6224]], "relaxed_in": "r²SCAN+rVV10", "starting_structure": "a calculated one from the Alexandria database", "slab": {"atoms": 48, "thickness_A": 21.6, "surface_cell": {"a": 6.78, "b": 8.3, "gamma": 90.0}}}, "values": {"surface_energy_J_per_m2": 0.43, "ionisation_energy_eV": 6.0, "electron_affinity_eV": 5.3, "ionisation_energy_hse06_eV": 6.35, "electron_affinity_hse06_eV": 5.03, "gap_at_face_eV": 0.7, "tensile_surface_stress_averaged_over_directions_N_per_m": 0.1, "outer_atoms_move_out_from_slab_middle_A": {"S": 0.2, "Hg": -0.6, "Cd": -0.61}}, "ground_state": {"method": "r²SCAN+rVV10", "program": "dft", "energy_above_hull_meV_per_atom": 25, "magnetic_order": "none"}, "run_times": {"this_property": ["The learned potential PET-OMat, first guess at the structure, which DFT may not use (16 atoms): 8 s on 4 vCPUs (AMD EPYC).", "The learned potential PET-OMat, screening and relaxations of candidate slabs, 3 runs (at most 128 atoms): from 35 s (1 face) to 4.2 min (13 faces) on 16 vCPUs (Intel Xeon), summing to 5.7 min.", "r²SCAN+rVV10 relaxation in a fixed cell, 10 runs (cell with vacuum): from 35 s (32 atoms, 12 k-points, 6 steps) to 96 s (48 atoms, 12 k-points, 7 steps) on 16 vCPUs (AMD EPYC), summing to 10 min.", "r²SCAN+rVV10 single point, 20 runs: from 10 s (16 atoms, 100 k-points) to 57 s (48 atoms, 15 k-points, cell with vacuum) on 16 vCPUs, summing to 10 min.", "r²SCAN+rVV10 single point with band energies, 5 runs (48 atoms, cell with vacuum): from 79 s (20 k-points, bands at 16 k-points) to 2.5 min (15 k-points, bands at 17 k-points) on 16 vCPUs (AMD EPYC), summing to 8.2 min.", "r²SCAN+rVV10 single point with band energies (16 atoms, 54 k-points, bands at 1 k-point): 23 s on 4 vCPUs (AMD EPYC).", "HSE06 single point (16 atoms, 54 k-points): 25 s on 32 vCPUs (AMD EPYC).", "HSE06 single point, 5 runs (32 atoms, cell with vacuum): from 76 s to 2.2 min (both of those: 6 k-points) on 16 vCPUs, summing to 9.5 min.", "Together these used 12 vCPU-hours.", "These runs were for 5 cuts of its faces together."]}}